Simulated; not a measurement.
{"formula": "HfSeS", "space_group": "P3m1", "property": "Raman spectrum", "method": {"name": "harmonic modes at Γ, from force constants by displacements in r²SCAN+rVV10, and Born charges and Raman tensors by perturbation theory in r²SCAN, with Placzek's formula for a powder's areas at 532 nm and 300 K, off resonance", "program": "The DFT code, with our own scripts for the modes, their symmetries and their areas", "known_error": "In our tests on 40 insulators, half of 110 measured Raman lines were met within 1.4%, and nine in ten within 7%; the line of largest area was the one that is measured strongest in 8 of 10 crystals (whose spectra we took from memory), and no efficiency was set against a measured one."}, "notes": ["Strongest means of largest area. Widths aren't calculated, and a narrow line may stand taller.", "Only a few kinds of bond are examined in naming a mode's motion, so it may also stretch others.", "Stability away from Γ wasn't calculated.", "The values leave out spin–orbit coupling.", "The remaining notes are on the crystal's structure and ground state.", "With spin–orbit coupling a gap in r²SCAN+rVV10 is usually too narrow, so it needn't be nearer the real one than the gap without."], "caution": "Some of these results are doubtful; see the notes after them.", "values": {"lines_allowed_by_symmetry": 4, "strongest_line_cm-1": 224, "strongest_line_percent_of_area": 73, "strongest_line_efficiency_1e-9_per_cm_per_sr": 4900, "total_efficiency_1e-9_per_cm_per_sr": 6700, "lines": [{"frequency_cm-1": 115, "symmetry": "E", "area_percent_of_strongest": 8, "kinetic_energy_and_motion": "Se 61%, Hf 36%; stretches Hf–Se"}, {"frequency_cm-1": 224, "symmetry": "A1", "area_percent_of_strongest": 100, "kinetic_energy_and_motion": "Se 72%, Hf 27%; stretches Hf–Se"}, {"frequency_cm-1": 228, "symmetry": "E", "area_percent_of_strongest": 15, "kinetic_energy_and_motion": "S 85%; stretches Hf–S"}, {"frequency_cm-1": 306, "symmetry": "A1", "area_percent_of_strongest": 14, "kinetic_energy_and_motion": "S 88%; stretches Hf–S"}], "optical_modes_by_where_symmetry_allows_them": {"Raman and infrared": "2A1 + 2E"}, "mean_electronic_permittivity": 8.64}, "measured": ["Measured on HfSSe (CdI2 type, P-3m1): electronic permittivity 9.8 (in the basal plane, 298 K, infrared reflectance)."], "structure": {"cell": {"a": 3.69, "c": 6.051}, "sites": [["Hf", "1a", 0, 0, 0], ["Se", "1b", "1/3", "2/3", 0.2655], ["S", "1c", "2/3", "1/3", 0.7708]], "relaxed_in": "r²SCAN+rVV10", "starting_structure": "a calculated one from the Materials Project"}, "ground_state": {"method": "r²SCAN+rVV10", "program": "dft", "energy_above_hull_meV_per_atom": 2, "magnetic_order": "none"}, "notes_on_the_results": {"notes": ["In the vibration at 224 cm⁻¹, with the largest move of an atom taken as 0.1 Å, the first-order changes of length include +0.08 Å for Hf–Se (2.67 Å long).", "With a least direct gap of only 1.91 eV in r²SCAN+rVV10, the Raman strengths are rough, and in our test a gap of 1.2 eV gave ZnO the wrong strongest line. They grow fast as a gap narrows, so any error in the gap shows in them, and a laser of 2.33 eV that is near the real gap, or above it, gives other strengths, by resonance.", "Polar modes are given at their transverse frequencies, with only the Raman area that is scattered within about 15 cm⁻¹ of those. Their longitudinal and oblique waves scatter at other frequencies, up to 316 cm⁻¹, and are left out of the lines, the total and the shares.", "The remaining notes are on the crystal's structure and ground state.", "At its size, the gap in r²SCAN+rVV10 is typically 20 to 40% too narrow, by our tests, and can be under half the real one."]}, "run_times": {"this_property": ["r²SCAN+rVV10 finite-difference Γ-point phonons with their ground state (3 atoms, 243 k-points): 24 s on 4 vCPUs (AMD EPYC).", "r²SCAN DFPT permittivity and Born charges with their ground state (3 atoms, 243 k-points, 1,125-point k-mesh for the density and further k-points of its own for the field's response): 1.8 min on 4 vCPUs (Intel Xeon Platinum 8259CL).", "r²SCAN DFPT Raman tensors and χ⁽²⁾ with their ground state (3 atoms, 144 k-points, 1,352-point k-mesh for the density and further k-points of its own for the field's response): 2.8 min on 16 vCPUs (AMD EPYC).", "Together these used 54 vCPU-minutes."]}}